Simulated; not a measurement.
{"formula": "CuGaS2", "space_group": "I-42d", "property": "the elastic constants, and the bulk, shear and Young's moduli", "method": {"name": "small strains, starting from the crystal as relaxed in SCAN", "program": "VASP 6.6.1", "run_in": "SCAN", "as_run": ["VASP strained the relaxed crystal, in SCAN."], "in_general": "The cell is strained slightly along each independent direction, its atoms are relaxed, and the elastic constants are read from the stresses, in the ground state's own method and magnetic order. The moduli are Hill's means for a dense polycrystal at 0 K. They say how a perfect crystal gives at first, and nothing of when it yields or breaks. Our DFT code, VASP or ABINIT gives the forces and stresses, and our own scripts fit the constants to them. Outside our DFT code they also relax the atoms, and they correct VASP's stress for its cutoff."}, "notes": ["VASP strained the relaxed crystal, in SCAN."], "structure": {"cell": {"a": 5.306, "c": 10.508}, "sites": [["Cu", "4a", 0, 0, 0], ["Ga", "4b", 0, 0, 0.5], ["S", "8d", 0.2488, 0.25, 0.125]], "relaxed_in": "SCAN", "starting_structure": "a measured one from the Crystallography Open Database"}, "values": {"bulk_modulus_in_GPa": 88, "shear_modulus_in_GPa": 41, "Young's_modulus_in_GPa": 106}, "notes_on_the_results": {"notes": ["Elastic constants in GPa (atoms relaxed under strains of about 1%, x along a and y in the plane of a and b): C₁₁ = 122, C₁₂ = 70.3, C₁₃ = 71.1, C₃₃ = 122, C₄₄ = 55.5, C₆₆ = 56.8.", "A polycrystal, by Hill's mean: bulk modulus 88.0 GPa, shear modulus 40.9 GPa, Young's modulus 106 GPa, Poisson's ratio 0.30."]}, "run_times": {"this_calculation": ["The learned potential PET-OMat, finite-difference Hessian to precondition DFT's relaxation, 4 runs (8 atoms): 8 to 10 s each on 4 vCPUs (Intel Xeon), summing to 36 s.", "VASP, SCAN relaxation in a fixed cell for the elastic constants, 4 runs (8 atoms, 147 k-points): from 6.7 min (5 steps) to 25 min (6 steps) on 16 vCPUs (AMD EPYC), summing to 63 min.", "Together these used 17 vCPU-hours."]}}